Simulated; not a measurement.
{"formula": "LiTl2PdF6", "space_group": "I4/mmm", "property": "band gap", "method": {"name": "HSE06, without phonons or spin–orbit coupling", "program": "dft", "known_error": "In our one test on a magnet of a 4d or 5d metal HSE06's gap was about 2 eV wider than the measured one, and in 44 magnetic insulators of 3d metals it missed by 0.7 eV on average."}, "notes": ["Whether the gap is direct is judged in the zone of the magnetic cell, which is twice as large as the crystal's primitive cell and folds its bands.", "Spin–orbit coupling, which is left out, may narrow this gap.", "In our tests on 202 insulators with thallium, it took 0.15 eV off the gap in the median, and up to 1.0.", "The remaining notes are on the crystal's structure and ground state.", "r²SCAN can choose the wrong magnetic order, or give one to a crystal that really has none."], "values": {"band_gap_eV": 2.19, "gap_type": "direct", "least_direct_gap_eV": 2.19, "band_gap_with_spin_orbit_eV": null, "sizes_of_the_largest_moments_within_atomic_spheres_μB": {"Pd": 0.62, "F": 0.11}}, "structure": {"cell": {"a": 5.849, "c": 8.421}, "sites": [["Li", "2a", 0, 0, 0], ["Tl", "4d", 0, 0.5, 0.25], ["Pd", "2b", 0, 0, 0.5], ["F", "4e", 0, 0, 0.2374], ["F", "8h", 0.2617, 0.2617, 0]], "relaxed_in": "r²SCAN", "starting_structure": "a calculated one from the Open Quantum Materials Database"}, "ground_state": {"method": "r²SCAN", "program": "dft", "energy_above_hull_meV_per_atom": 47, "band_gap_eV": 1.05, "band_gap_with_spin_orbit_eV": 1.03, "magnetic_order": "antiferromagnetic"}, "notes_on_the_results": {"notes": ["HSE06 with spin–orbit coupling isn't set up here for magnets. The change that the coupling makes in r²SCAN would leave a gap of 2.18 eV, but what it does to this partly filled shell there needn't hold in HSE06."]}, "run_times": {"this_property": ["HSE06 single point with band energies (20 atoms, 32 k-points, bands at 1 k-point, spin-polarised): 14 s on 16 vCPUs (AMD EPYC)."]}}